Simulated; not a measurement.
{"formula": "CsBaPaO4", "space_group": "I4mm", "property": "relaxed structure and formation energy", "method": {"name": "r²SCAN", "program": "dft", "known_error": "On compounds of Pa to Cm in our tests, with or without rVV10, it missed over 50 measured formation enthalpies by 0.07 to 0.08 eV per atom and 147 volumes by 2.2% on average. Its competing phases and elements may have used any of our builds. Put on one zero, their energies agreed within 0.13 meV per atom in nine of ten, but about one magnetic run in fifty ended in another state."}, "notes": ["A learned potential took the relaxation's first steps, and DFT finished it. No distortion of lower symmetry was looked for, except any that an order of spins or orbitals brings, so the crystal may be unstable against one.", "The values with spin–orbit coupling rest on a further run, with no atom moved. All the others leave it out. With Pa to Cm we haven't tested the coupling's effect on the formation energy against measurement, and it can differ much between functionals and between programs.", "The hull is built from a list of measured and predicted phases of these elements, in the same method. Most of those were relaxed by a learned potential and then loosely by DFT, which in a few left the potential's cell as it was.", "In our tests the cohesive energies of Th to Cm missed by up to 1 eV per atom.", "A label such as O1 counts that element's sites, in the structure's order.", "The formation energy is relative to bcc Cs, bcc Ba, tetragonal Pa and O₂ molecules.", "Our list of phases has no other structure of this formula, so none was compared.", "Few compounds of Pa have been made, so a missing competing phase is likelier than usual.", "Protactinium has no stable isotope, so this crystal is radioactive.", "Where empty 5f levels set the gap, that in r²SCAN can be far narrower than a hybrid functional's, and we haven't tested it against measurement.", "With spin–orbit coupling a gap in r²SCAN is usually too narrow, so it needn't be nearer the real one than the gap without."], "structure": {"cell": {"a": 4.473, "c": 13.9}, "sites": [["Cs", "2a", 0, 0, 0], ["Ba", "2a", 0, 0, 0.3002], ["Pa", "2a", 0, 0, 0.65], ["O", "2a", 0, 0, 0.5], ["O", "2a", 0, 0, 0.7994], ["O", "4b", 0, 0.5, 0.1669]], "relaxed_in": "r²SCAN", "before_relaxation": {"source": "a calculated one from the Alexandria database", "space_group": "I4mm", "cell": {"a": 4.507, "c": 14.04}, "sites": [["Cs", "2a", 0, 0, 0], ["Ba", "2a", 0, 0, 0.2995], ["Pa", "2a", 0, 0, 0.6507], ["O", "2a", 0, 0, 0.5018], ["O", "2a", 0, 0, 0.7997], ["O", "4b", 0, 0.5, 0.1668]]}}, "values": {"formation_energy_eV_per_atom": -3.2, "energy_above_hull_meV_per_atom": 39, "cohesive_energy_eV_per_atom": 6.12, "band_gap_eV": 3.53, "gap_is_direct": true, "least_direct_gap_eV": 3.53, "density_g_per_cm3": 6.75, "volume_Å3_per_atom": 19.86, "magnetic_order": "none", "formation_energy_with_spin_orbit_eV_per_atom": -3.214, "band_gap_with_spin_orbit_eV": 3.13, "least_direct_gap_with_spin_orbit_eV": 3.19, "dimensions_of_bonding": 3, "is_polar": true, "nearest_neighbours_Å": {"Pa–O": 2.08, "Ba–O": 2.78, "Cs–O": 2.79}, "neighbours": {"Cs": "9 O (1 at 2.79, 4 at 3.16 and 4 at 3.22 Å)", "Ba": "9 O (1 at 2.78, 4 at 2.90 and 4 at 3.16 Å)", "Pa": "6 O (2 at 2.08 and 4 at 2.25 Å) [PaO₆ octahedron, angles 84 to 96°]", "O1": "1 Pa at 2.08 Å, 1 Ba at 2.78 Å and 4 Cs at 3.16 Å", "O2": "1 Pa at 2.08 Å, 1 Cs at 2.79 Å and 4 Ba at 3.16 Å", "O3": "2 Pa at 2.25 Å (168° apart), 2 Ba at 2.90 Å and 2 Cs at 3.22 Å"}, "shortest_distances_of_other_pairs_Å": {"Cs–Pa": 3.79, "Ba–Pa": 3.79}, "lowest_mixture_of_other_formulas": [{"formula": "Cs2BaPa2O7", "space_group": "I4/mmm", "share_of_atoms": 0.571, "formation_energy_eV_per_atom": -3.302, "structure_is_from": "Alexandria"}, {"formula": "CsBa2PaO5", "space_group": "Immm", "share_of_atoms": 0.429, "formation_energy_eV_per_atom": -3.155, "structure_is_from": "Alexandria"}], "energy_above_that_mixture_meV_per_atom": 39}, "notes_on_the_results": {"notes": ["Through its 9 O, Ba shares faces with 4 Ba and 4 Pa, and corners with 4 Ba and 1 Pa. Through its 6 O, Pa shares faces with 4 Ba, and corners with 1 Ba and 4 Pa (Pa–O–Pa 168°). That count leaves out Cs.", "No moments survive from a start with parallel spins.", "The band gap is direct, at the zone-boundary point k = (0, 0, 1). Here k is in the reciprocal axes of the conventional cell."]}, "run_times": {"relaxation_and_ground_state": ["The learned potential PET-MAD, first guess at the structure, which DFT may not use (7 atoms): 11 s on 4 vCPUs (AMD EPYC).", "r²SCAN single point, 3 runs (7 atoms): from 5 s (75 k-points) to 12 s (288 k-points) on 4 vCPUs, summing to 27 s.", "r²SCAN relaxation (7 atoms, 75 k-points, 6 steps): 9 s on 4 vCPUs (AMD EPYC).", "r²SCAN single point with band energies, 2 runs (7 atoms, 75 k-points): 4 s (bands at 3 k-points) and 16 s (bands at 54 k-points) on 4 vCPUs.", "r²SCAN+SOC single point with band energies (7 atoms, 75 k-points, bands at 9 k-points): 9 s on 4 vCPUs (AMD EPYC).", "r²SCAN+SOC single point with band energies (7 atoms, 75 k-points, with a search for the band edges over many further k-points): 15 s on 16 vCPUs (Intel Xeon).", "Together these used 9.1 vCPU-minutes."]}}